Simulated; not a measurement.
{"formula": "V2CSe2", "space_group": "R-3m", "property": "band gap", "method": {"name": "HSE06, without phonons or spin–orbit coupling", "program": "dft", "known_error": "In our tests HSE06 left no gap in two magnets that are measured to have one of about 1 eV or more."}, "notes": ["The calculation keeps the crystal's symmetry, so it could miss a gap that needs orbitals or charges to order, or atoms to pair."], "caution": "The crystal's structure or ground state is in some doubt; see the notes after the results.", "structure": {"cell": {"a": 3.12, "c": 26.925}, "sites": [["V", "6c", 0, 0, 0.3724], ["C", "3a", 0, 0, 0], ["Se", "6c", 0, 0, 0.2306]], "relaxed_in": "r²SCAN+rVV10", "starting_structure": "a guess, made by putting other elements into a structure that a learned potential had relaxed, and scaling its cell"}, "values": {"band_gap_eV": 0.0, "sizes_of_the_largest_moments_within_atomic_spheres_μB": {"V": 0.53}}, "ground_state": {"method": "r²SCAN+rVV10", "program": "dft", "energy_above_hull_meV_per_atom": 108, "band_gap_eV": 0.0, "magnetic_order": "antiferromagnetic", "kind_of_order_is_decided_in_this_method": false}, "notes_on_the_results": {"notes": ["The valence and conduction bands overlap, by at least 0.30 eV.", "The remaining notes are on the crystal's structure and ground state.", "The magnetic order is undecided, since the lowest states are too close to rank with confidence. DFT often gives a metal weak moments that the real one lacks, so this one's may not be real."]}, "run_times": {"this_property": ["HSE06 single point with band energies (10 atoms, 135 k-points, bands at 12 k-points, spin-polarised): 2.2 min on 16 vCPUs (AMD EPYC).", "PBEsol+U single point, 6 runs (10 atoms, 25 k-points, spin-polarised): 6 to 16 s each on 4 vCPUs, summing to 76 s.", "PBEsol+U search for the lowest filling of the orbitals (10 atoms, 25 k-points, spin-polarised, light settings): 69 s on 4 vCPUs (Intel Xeon).", "HSE06 single point (10 atoms, 135 k-points, spin-polarised): 31 s on 16 vCPUs (AMD EPYC).", "Together these used 53 vCPU-minutes."]}}